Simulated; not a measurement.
{"formula": "K3ErSi3O8(OH)2", "space_group": "Pnma", "property": "point defect", "of": {"defect": "Mg on Er's site"}, "method": {"name": "r²SCAN supercell at one k-point, searched from several starting structures in PBEsol, corrected for its size, and set against HSE06's band edges", "program": "VASP 6.6.1, with our DFT code for the band edges and the permittivity, and pydefect 0.10.1 for the correction", "known_error": "Twenty-four acceptors' levels were 0.26 eV from measured ones on average, and mostly too deep, and localised holes were up to 0.8 eV too deep; formation energies were 0.5 eV off for Schottky and Frenkel pairs, nearly all in halides, and a like calculation of neutral oxygen vacancies was 0.8 eV off."}, "notes": ["Charges from +1 to −1 were calculated, in a supercell of 152 atoms whose images lie 11.7 Å apart. There, at one mean-value k-point, away from Γ, VASP relaxed eight defect structures with PBEsol, and then, with r²SCAN, the best at each charge that the defect held. A relaxation stops, often at its first step in the second functional, once it is predicted to gain under 4 meV more in the first or 8 meV in the second, and that gain is counted. One that runs out of steps may have up to 50 meV left. The size correction (after Kumagai and Oba) uses a static permittivity of 6.5 to 12.2 by axis.", "Aligned by the mean electrostatic potential, HSE06's valence-band top lies 0.81 eV below r²SCAN's, and its conduction-band bottom 0.24 eV above r²SCAN's, whose gap is 5.49 eV with the supercell's settings. The 4f electrons of Er are held in the core, so any band edge, level or trapping that they would bring is left out. Unless it is said below, a deep level stays put while those edges move, so its depth changes by that edge's shift.", "The remaining notes are on the crystal's structure and ground state.", "Er is calculated as trivalent, with its 4f electrons held in the core, so their moment and levels are left out. Its PAW file is pslibrary's, regenerated with an added f projector that was set by agreement with VASP.", "The gap in r²SCAN is usually too narrow, but the 4f levels that are left out, above all Pr's and Tb's, can really lie inside a wide gap, and make the real one narrower still."], "caution": "Some of these results are doubtful; see the notes after them.", "structure": {"cell": {"a": 13.141, "b": 13.466, "c": 5.846}, "sites": [["K", "4c", 0.1273, 0.25, 0.0815], ["K", "8d", 0.1379, 0.0151, 0.4135], ["Er", "4c", 0.4596, 0.25, 0.9135], ["H", "8d", 0.0713, 0.0619, 0.8859], ["Si", "4c", 0.2474, 0.25, 0.5853], ["Si", "8d", 0.0986, 0.6035, 0.9126], ["O", "4c", 0.1261, 0.25, 0.5756], ["O", "4c", 0.2962, 0.25, 0.8351], ["O", "8d", 0.0313, 0.6307, 0.1354], ["O", "8d", 0.0429, 0.6305, 0.6765], ["O", "8d", 0.1305, 0.0166, 0.9133], ["O", "8d", 0.2128, 0.6532, 0.9336]], "relaxed_in": "r²SCAN", "starting_structure": "a calculated one from the Materials Project"}, "values": {"host_band_gap_eV": 6.53, "stable_charges": [0, -1], "further_charges_may_be_stable": true, "transition_levels": [{"charges": "0/-1", "above_valence_band_eV": 2.19, "below_conduction_band_eV": 4.35, "kind": "hole localised at the defect"}], "formation_energy_with_fermi_level_at_valence_band_top_eV": {"0": 1.03, "-1": 3.21}, "formation_energy_with_fermi_level_in_mid_gap_eV": -0.05, "growth_for_these_energies": {"favours_the_defect": "most", "chemical_potentials_from_elements_at_0_K_eV": {"Mg": -4.96, "Er": -9.26}, "in_equilibrium_with": ["O₂ gas at 1000 K and 1 bar", "solid KHSiO₃ from the Materials Project", "solid Mg₂SiO₄ from the Materials Project", "solid K₂MgSi₃O₈ (structure by analogy)", "solid K₂MgSiO₄ from the Materials Project"]}, "unpaired_electrons_outside_4f_shells": {"0": 1, "-1": 0}, "capture_of_a_carrier": {"charge_before": 0, "captures": "electron", "zero_phonon_line_eV": 4.35, "relaxation_energy_eV": 1.81, "mean_phonon_energy_meV": 88, "huang_rhys_factor": null, "classical_barrier_to_nonradiative_capture_eV": 0.89, "emission_peak_if_radiative_eV": 2.53, "emission_width_at_300_K_eV": 0.97}}, "ground_state": {"method": "r²SCAN", "program": "our DFT code", "energy_above_hull_meV_per_atom": 0, "magnetic_order_without_4f_moments": "none"}, "notes_on_the_results": {"notes": ["At the level (0/−1) the hole is localised on a pair of O that were 2.97 Å apart. Its energy is taken from the orbital that it empties, in the distorted cell with that orbital filled, since r²SCAN would spread it out, and moves with the valence-band top from r²SCAN to HSE06. It isn't known whether the defect can turn positive, since no starting structure put a second hole into the first one's distortion.", "At a charge of −1, it has 6 O at 2.08 to 2.31 Å, where Er had 6 O at 2.19 to 2.29 Å. At a charge of 0 the defect has the localised hole. It is shared by two O, which close from 2.97 to 2.34 Å and hold 61% and 28% of its orbital.", "At a charge of 0 the defect can capture an electron from the conduction-band bottom, which frees 4.35 eV. The atoms then move, by 4.4 amu^½ Å in mass-weighted distance, and give 1.81 eV to phonons, so the emission peaks at 2.53 eV. Of that relaxation, 0.40 eV is the correction for the cell's size, mostly for the ions' polarisation beyond it. The motion and its forces are only those within the cell. By the forces that set off that motion, the phonons' mean energy is 88 meV, and so the Huang–Rhys factor is 21. That makes the band 0.94 eV wide at half its height in the cold, and 0.97 eV at 300 K. The two states' parabolas cross 0.89 eV up, which is the classical barrier to capture without light. Any error in HSE06's gap passes into these energies. Stiff modes rule the phonons' mean energy, and far softer ones the atoms' motion, so that Huang–Rhys factor can't be trusted. In our tests in GaN, this method's emission peaks were 0.15 to 0.9 eV too low.", "By this method a hole also traps itself in the perfect crystal, by 1.16 eV, so no more than the rest of its depth binds it to the defect.", "H₂ and O₂ are taken as no richer than at 1000 K and 1 bar, and all else is at 0 K. With the Fermi level less than 3.32 eV below the conduction-band bottom its energy is below zero, so it would form until it had pushed the Fermi level back.", "Only the nearest neighbours are listed, so longer bonds may be left out. HSE06 often makes so wide a gap too narrow, by a few tenths of an eV or, in the widest, by over 2 eV, so levels may lie further from one edge or both than is given, and one just inside the true gap may be missed. The edges' error also passes into the formation energies of charged states, and of those with a shallow or localised carrier."]}, "run_times": {"this_property": ["Our DFT code, r²SCAN single point (76 atoms, 8 k-points): 34 s on 4 vCPUs (AMD EPYC).", "Our DFT code, HSE06 single point (76 atoms, 6 k-points): 3.7 min on 32 vCPUs (AMD EPYC).", "Our DFT code, r²SCAN single point with band energies (76 atoms, 45 k-points, bands at 4 k-points): 25 s on 16 vCPUs (AMD EPYC).", "Our DFT code, r²SCAN DFPT Γ-point phonons, permittivity and Born charges with their ground state (76 atoms, 8 k-points): 67 min on 16 vCPUs (AMD EPYC).", "pydefect, finite-size charge corrections, 17 runs: 2 to 5 s each on 4 vCPUs, summing to 58 s.", "Its runs, timed or not, include those on the perfect crystal, and any on an element, but not those behind its hull of competing phases."]}}